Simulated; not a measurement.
{"title": "Dissociative adsorption, on bare W(110): Cu(acac)₂ dissociates at its bond to acac", "sort": "dissociative adsorption", "process": "Steps of this sort occur in chemical vapour and atomic layer deposition. These molecules and this surface are one of many combinations that were calculated for comparison, and need not be a working process.", "equation": "Cu(acac)₂ → Cu(acac)* + acac*", "notation": "A star marks what is bound to the surface. acac is acetylacetonato.", "surface": "bare W(110)", "molecules": ["Cu(acac)₂, bis(acetylacetonato)copper"], "series": [{"series": "on several surfaces: Cu(acac)₂ dissociates at its bond to acac", "what_changes": "the surface", "here": "bare W(110)"}], "method": {"slab": "The slab was cut from the bulk crystal, with 4 atomic layers. The lowest 2 are held at the bulk's places. The cell has r²SCAN+rVV10's own lattice constants. For this record DFT relaxed all but the 32 held atoms of the slab's 64 (W₆₄), in a periodic cell of 10.95 by 10.95 Å at 109° (1.13 nm²) that is 25 Å high.", "dft": "Plane-wave PAW DFT in our DFT code, with a cutoff of 540 eV (around which the plane waves fade out), a 3×3 mesh of k-points centred on Γ, Gaussian smearing of 0.2 eV and a dipole correction. Each gas is one molecule in a box, at the same cutoff. Structures were converged on r²SCAN+rVV10's own forces, to 0.03 eV/Å unless a doubt says otherwise, by our optimiser, in which a learned potential only chooses the next point. Each energy is then a single point with a search for lower electronic states, magnetic ones included. The values in rev-vdW-DF2 and RPBE are such single points on r²SCAN+rVV10's structures, and not those methods' own minima or saddles. RPBE has no dispersion term, so can put a state that dispersion binds, as it does a large adsorbed molecule, far too high. The values on a finer k-mesh are single points on the same structures.", "search": "Paths were searched with the potential PET-MAD (PET-MAD-S 1.6, learned from r²SCAN without spin), with D3(BJ) added. From 6 choices of reacting atoms it relaxed 317 poses with the bonds half made, tried to climb from 44 of them to saddles, and drove the bonds from 52 other starts, and found 24 paths, repeats included. The choices were of these sorts: over one W atom; with the molecule's Cu brought to a W atom bonded to ten W, and its O to a W atom bonded to ten W. A second learned potential made 169 further searches for saddles and relaxed 200 poses of the adsorbed gas. The path that is given began as the second potential's proposal. 5 of the lowest paths were then tried in DFT. The record gives one that runs downhill from the gas if there is one, and otherwise the lowest, preferring those without side reactions. Each saddle has a negative curvature in DFT, and was followed down on both sides. A lower path, or another reaction altogether, may exist. Any barrier between the gas and the path's start wasn't searched for in DFT.", "zero_point_terms": "They are harmonic, from the vibrations of 8 atoms at and around the reacting bonds, with all the others held. Each is for r²SCAN+rVV10's own states, and needn't suit a method whose value is between others. None is given for a value whose free molecule isn't wholly among those atoms.", "warnings": "The optimiser's points go through the program's interface for dynamics, which can warn of a trajectory's energy whenever the search jumps to an unrelated structure. A real change of electronic state at a given structure shows against its single point, and is then listed as a doubt."}, "known_errors": ["This sort of step missed our check against measurements. Against 10 barriers from the gas to the dissociation of H₂, CH₄ and NH₃ on elemental metals, derived from experiments, r²SCAN+rVV10 was off by 0.34 eV on average (55% of their mean size), and too low in 9. Of 24 differences over 0.3 eV between those cases, r²SCAN+rVV10 had the right sign in 24, and was off by 0.26 eV (35%) on average. Most of the references are for a rigid face, where ours relaxes. That of H₂ on Ru is on the way in from the gas, where ours is a later saddle. No precursor was checked.", "In 97 random steps of this kind, searched with one potential, a second search with twice the tries found a path more than 0.1 eV lower, or one with no barrier, in 16, where barriers averaged 0.9 eV. Three slower ones hadn't ended, and neither search can find a mechanism that wasn't among its routes.", "On our structures, mostly of non-metals, VASP's single points repeated 133 of r²SCAN+rVV10's barriers to 0.008 eV on average (1% of their mean size), and 159 reaction energies to 0.012 eV (1%). A finer k-mesh moved such values by under 0.01 eV on average (under 1%), and by 0.17 eV at most.", "Energies are electronic ones, extrapolated to no smearing, with no zero-point, thermal or entropy terms and no spin–orbit coupling. They hold for this slab and coverage, and the slab's size wasn't varied for this case."], "doubts": ["Some of these results are doubtful; see the notes after them."], "reacting_bonds": {"site_and_mechanism": "over one W atom", "bonds_to_break": ["Cu65–O82", "Cu65–O86"], "pairs_that_the_search_drew_together": ["Cu65–W52", "O82–W52"]}, "outcome": "One saddle was found on the path.", "values": [{"quantity": "barrier, for a later part of the step"}, {"quantity": "saddle's energy from the gas, for a later part of the step"}, {"quantity": "reverse barrier, for a part of the step, with further reactions"}, {"quantity": "adsorption energy", "definition": "The energy of the adsorbed complex less that of the reactants apart. It's negative where the gas binds, before it reacts. Only places near the reacting sites were searched.", "eV": {"r²SCAN+rVV10": -6.17, "rev-vdW-DF2": -5.44, "RPBE": -1.27, "r²SCAN+rVV10 on a finer k-mesh": -6.07}, "agreement": "The slab's 2 methods with dispersion agree on the sign, and span 0.73 eV, or 12% of r²SCAN+rVV10's value. RPBE, without dispersion, has the same sign as r²SCAN+rVV10."}, {"quantity": "reaction energy, with further reactions", "definition": "The energy of the path's end less that of the reactants apart. It's negative where the step releases energy. The product is the minimum in which this path ends, and may not be the lowest. It isn't that of the equation as written, since other bonds have changed too (in the path's end, W50–Cu65, W51–Cu65, W51–O72, W52–O68, W54–Cu65, W55–Cu65 and W64–O68 formed, and Cu65–O68 and Cu65–O72 parted).", "eV": {"r²SCAN+rVV10": -6.9, "rev-vdW-DF2": -6.47, "RPBE": -2.66, "r²SCAN+rVV10 on a finer k-mesh": -6.8}, "agreement": "The slab's 2 methods with dispersion agree on the sign, and span 0.43 eV, or 6% of r²SCAN+rVV10's value. RPBE, without dispersion, has the same sign as r²SCAN+rVV10."}, {"quantity": "reaction energy to the lowest product found", "definition": "The same equation's energy, to the lowest product of a separate search over sites and conformers, which a learned potential proposed and DFT relaxed. No path to that product was calculated. This case's series take this value. Its route or site, before it relaxed: with the molecule's Cu brought to a W atom bonded to ten W, and its O to a W atom bonded to ten W. In it Cu65 is bonded to O72, O68, W52, W51 and W63; O82 is bonded to C81, W64 and W60; O86 is bonded to C84, W52, W64 and W49.", "eV": {"r²SCAN+rVV10": -5.7, "rev-vdW-DF2": -5.25, "RPBE": -1.58, "r²SCAN+rVV10 on a finer k-mesh": -5.62}, "agreement": "The slab's 2 methods with dispersion agree on the sign, and span 0.45 eV, or 8% of r²SCAN+rVV10's value. RPBE, without dispersion, has the same sign as r²SCAN+rVV10."}], "notes": ["No rate is given, since the barrier or the vibrations that were calculated don't support one."], "states": {"about": "All of these are r²SCAN+rVV10's, unless a key names another method. An atom's number is its place in the cell, and a bonded neighbour is any atom within about 1.3 times the sum of the covalent radii, which at a saddle can be a mere contact. Energies count from the surface before the step, with any arriving gas far away. An imaginary wavenumber is from DFT's curvature along a direction that the optimiser's model gave, so its size is a lower limit. Stiff vibrations are the harmonic ones above 1300 cm⁻¹, of the atoms around the reacting bonds alone. Atoms' moments are Hirshfeld's. Where a molecule has no bound empty level, its LUMO is a state of its box. A d band's centre is taken from 10 eV below the Fermi level to 5 eV above. The dipole is the whole cell's, and is positive where its positive end is on top.", "in_order": [{"state": "the surface before the step", "is": "a minimum", "bonded_neighbours_Å": {"W52": "10 W at 2.68 to 3.16"}, "bader_charges_e": {"W52": -0.06}, "work_function_eV": 4.99, "d_band_centres_from_the_fermi_level_eV": {"W52": -0.2}, "dipole_e_Å": 0.06}, {"state": "the arriving gas", "is": "a molecule of CuC₁₀H₁₄O₄", "lengths_Å": {"Cu65–O82": 1.91, "Cu65–O86": 1.91}, "stiff_vibrations_per_cm": [1430, 1560], "bonded_neighbours_Å": {"Cu65": "O72 1.91, O82 1.91, O86 1.91, O68 1.91", "O82": "C81 1.27, Cu65 1.91", "O86": "C84 1.27, Cu65 1.91"}, "bader_charges_e": {"Cu65": 1.21, "O82": -1.18, "O86": -1.18}, "moments_muB": {"molecule": 1.0, "Cu65": 0.62}, "homo_lumo_gap_eV": {"r²SCAN+rVV10": 1.88}}, {"state": "the adsorbed complex", "is": "a minimum off the path, the lowest that was found with the gas whole, which may lie at another site", "energy_eV": -6.17, "lengths_Å": {"Cu65–O82": 2.23, "Cu65–O86": 2.0, "O82–W52": 2.03, "O72–W55": 2.03}, "bonded_neighbours_Å": {"W52": "O82 2.03, C81 2.48, 10 W at 2.72 to 3.22, Cu65 2.86", "W55": "O72 2.03, C70 2.48, 10 W at 2.72 to 3.22, Cu65 2.86", "Cu65": "O86 2.00, O68 2.00, O72 2.22, O82 2.23, W56 2.54, W51 2.54, W55 2.86, W52 2.86", "O72": "C70 1.39, W55 2.03, Cu65 2.22", "O82": "C81 1.39, W52 2.03, Cu65 2.23", "O86": "C84 1.37, Cu65 2.00, W51 2.09"}, "bader_charges_e": {"W52": 0.47, "W55": 0.47, "Cu65": 0.6, "O72": -1.13, "O82": -1.13, "O86": -1.17, "sum over the atoms from the gas": -3.03}, "work_function_eV": 3.46, "dipole_e_Å": 1.02, "other_bonds_since_the_reactants": "W51–Cu65, W51–C84, W51–O86, W52–C81, W55–Cu65, W55–C70, W55–O72, W56–Cu65 and 14 more formed"}, {"state": "the path's start", "is": "a minimum", "energy_eV": -5.95, "lengths_Å": {"Cu65–O82": 1.92, "Cu65–O86": 3.04, "Cu65–W52": 2.87, "O82–W52": 3.74}, "stiff_vibrations_per_cm": [1455], "bonded_neighbours_Å": {"W52": "O68 2.18, 10 W at 2.68 to 3.25, Cu65 2.87", "Cu65": "O82 1.92, O72 2.13, W56 2.46, W51 2.56, W52 2.87, W55 3.01", "O82": "C81 1.27, Cu65 1.92", "O86": "C84 1.48, W56 2.13, W60 2.14, W57 2.26"}, "bader_charges_e": {"W52": 0.29, "Cu65": 0.29, "O82": -1.24, "O86": -1.15, "sum over the atoms from the gas": -2.81}, "work_function_eV": 3.68, "dipole_e_Å": 0.87, "other_bonds_since_the_reactants": "W51–Cu65, W51–C70, W51–O72, W52–O68, W53–C83, W55–Cu65, W56–Cu65, W56–O86 and 9 more formed, and Cu65–O68 parted"}, {"state": "the saddle", "is": "a saddle", "energy_eV": -5.53, "lengths_Å": {"Cu65–O82": 2.01, "Cu65–O86": 3.07, "Cu65–W52": 3.46, "O82–W52": 3.02}, "imaginary_wavenumber_per_cm": 186, "stiff_vibrations_per_cm": [1361], "bonded_neighbours_Å": {"W52": "O68 2.19, 10 W at 2.68 to 3.25", "Cu65": "O82 2.01, O72 2.19, W56 2.53, W55 2.54, W51 2.61", "O82": "C81 1.29, Cu65 2.01", "O86": "C84 1.47, W60 2.12, W56 2.15, W57 2.27"}, "bader_charges_e": {"W52": 0.29, "Cu65": 0.18, "O82": -1.26, "O86": -1.16, "sum over the atoms from the gas": -3.01}, "work_function_eV": 3.44, "dipole_e_Å": 1.02, "other_bonds_since_the_reactants": "W51–Cu65, W51–C70, W51–O72, W52–O68, W53–C83, W55–Cu65, W56–Cu65, W56–O86 and 9 more formed, and Cu65–O68 parted"}, {"state": "the path's end", "is": "a minimum", "energy_eV": -6.9, "lengths_Å": {"Cu65–O82": 4.79, "Cu65–O86": 4.83, "Cu65–W52": 5.34, "O82–W52": 2.2}, "bonded_neighbours_Å": {"W52": "O82 2.20, O68 2.22, 10 W at 2.72 to 3.26", "Cu65": "W55 2.53, W50 2.55, W54 2.61, W51 3.10", "O82": "C81 1.42, W56 2.09, W52 2.20", "O86": "C84 1.44, W60 2.10, W56 2.12, W57 2.46"}, "bader_charges_e": {"W52": 0.47, "Cu65": -0.22, "O82": -1.14, "O86": -1.15, "sum over the atoms from the gas": -3.61}, "work_function_eV": 3.5, "dipole_e_Å": 0.99, "other_bonds_since_the_reactants": "W50–Cu65, W51–Cu65, W51–C70, W51–O72, W52–O68, W53–C81, W53–C83, W54–Cu65 and 11 more formed, and Cu65–O68 and Cu65–O72 parted"}]}, "structures": {"about": "Positions in Å of the reacting groups and the atoms that hold them, with the vacuum along +z. The slab is periodic in its plane, so two bonded atoms may be printed a cell apart. The minima and saddles are r²SCAN+rVV10's.", "the path's start": "W50 6.40 -2.61 12.61; W51 5.46 -0.06 12.79; W52 4.60 2.54 12.68; W53 6.33 5.21 12.75; W54 9.13 -2.56 12.64; W55 8.19 0.00 12.65; W56 7.30 2.63 12.63; W57 9.14 5.20 12.73; W60 10.11 2.56 12.65; W62 3.64 -2.62 12.64; W63 2.66 -0.07 12.73; W64 1.85 2.61 12.72; Cu65 6.44 1.46 14.61; C66 1.36 2.02 15.73; C67 2.45 1.50 14.82; O68 3.29 2.50 14.42; C69 2.75 0.11 15.00; C70 3.89 -0.72 14.79; C71 3.78 -2.11 15.35; O72 5.16 -0.24 14.80; H73 0.53 1.32 15.81; H74 1.79 2.18 16.73; H75 0.98 2.98 15.38; H76 1.91 -0.41 15.45; H77 4.21 -2.93 14.70; H78 2.77 -2.38 15.62; H79 4.44 -2.18 16.22; C80 4.97 4.66 16.36; C81 6.21 4.07 15.74; O82 6.41 2.84 15.94; C83 7.07 4.94 14.97; C84 8.52 4.68 14.75; C85 9.41 4.73 15.96; O86 8.71 3.40 14.03; H87 4.11 4.06 16.07; H88 5.07 4.59 17.44; H89 4.82 5.70 16.07; H90 6.90 5.98 15.23; H91 10.46 4.59 15.69; H92 9.12 3.97 16.69; H93 9.32 5.71 16.43", "the saddle": "W50 6.41 -2.61 12.60; W51 5.45 -0.06 12.78; W52 4.58 2.55 12.69; W53 6.33 5.23 12.71; W54 9.12 -2.55 12.64; W55 8.21 -0.03 12.64; W56 7.27 2.62 12.72; W57 9.16 5.22 12.72; W60 10.12 2.56 12.63; W62 3.64 -2.61 12.65; W63 2.65 -0.07 12.71; W64 1.83 2.62 12.71; Cu65 6.98 0.98 14.62; C66 1.30 1.98 15.72; C67 2.40 1.46 14.82; O68 3.24 2.45 14.42; C69 2.70 0.08 14.99; C70 3.87 -0.71 14.77; C71 3.83 -2.11 15.34; O72 5.10 -0.14 14.78; H73 0.47 1.27 15.79; H74 1.72 2.14 16.72; H75 0.91 2.93 15.35; H76 1.87 -0.46 15.43; H77 4.22 -2.93 14.69; H78 2.83 -2.38 15.68; H79 4.53 -2.15 16.18; C80 5.02 4.52 16.17; C81 6.21 4.05 15.38; O82 6.30 2.78 15.17; C83 7.18 4.99 14.96; C84 8.62 4.69 14.74; C85 9.51 4.74 15.95; O86 8.77 3.41 14.04; H87 4.11 4.00 15.84; H88 5.19 4.25 17.22; H89 4.88 5.60 16.09; H90 7.03 5.99 15.36; H91 10.56 4.62 15.69; H92 9.22 3.97 16.68; H93 9.40 5.72 16.43", "the path's end": "W50 6.36 -2.63 12.60; W51 5.48 -0.03 12.77; W52 4.60 2.57 12.74; W53 6.33 5.30 12.69; W54 9.12 -2.55 12.69; W55 8.21 0.05 12.60; W56 7.31 2.52 12.74; W57 9.10 5.21 12.77; W60 10.10 2.55 12.62; W62 3.64 -2.62 12.65; W63 2.67 -0.06 12.72; W64 1.85 2.63 12.72; Cu65 7.59 -1.48 14.52; C66 1.26 1.87 15.71; C67 2.41 1.44 14.83; O68 3.19 2.50 14.45; C69 2.81 0.09 14.99; C70 4.02 -0.64 14.78; C71 4.02 -2.03 15.36; O72 5.22 -0.01 14.77; H73 0.49 1.09 15.76; H74 1.65 2.06 16.71; H75 0.80 2.78 15.33; H76 2.01 -0.51 15.42; H77 4.34 -2.87 14.68; H78 3.05 -2.30 15.80; H79 4.79 -2.08 16.14; C80 5.04 4.77 15.74; C81 6.10 4.40 14.73; O82 6.05 3.05 14.32; C83 7.40 5.02 14.85; C84 8.76 4.48 14.77; C85 9.63 4.56 16.00; O86 8.78 3.19 14.13; H87 4.04 4.53 15.37; H88 5.20 4.20 16.66; H89 5.08 5.83 15.95; H90 7.36 5.96 15.39; H91 10.67 4.39 15.75; H92 9.31 3.83 16.76; H93 9.54 5.56 16.42"}, "notes_on_the_results": {"doubts": ["At the path's start Cu65–O86 parted already. No saddle was located for that, and one may lie higher.", "By the path's end, W50–Cu65, W51–Cu65, W51–O72, W52–O68, W54–Cu65, W55–Cu65 and W64–O68 formed, and Cu65–O68 and Cu65–O72 parted too. The equation doesn't show that, and the energies include it.", "In the saddle the molecule comes within 2.2 Å of its periodic image, so the values are those of a crowded layer.", "The path starts where Cu65–O68 parted already. No path up to there was converged, so a higher saddle may come first."]}, "run_times": ["search for the step's paths with the learned potential PET-MAD and D3(BJ) (93 atoms): 8,275 s on 16 vCPUs (Intel Xeon).", "first guesses at the step's saddles with the learned potential PET-MAD and D3(BJ) (93 atoms): 663 s on 16 vCPUs (AMD EPYC).", "searches for saddles and their ends with a learned potential, and not DFT, 3 runs (93 atoms): 16 to 370 s each on one shared H100.", "turning groups about their bonds, with no energies: 3 s on 4 vCPUs (AMD EPYC).", "relaxations with a learned potential, and not DFT, 2 runs (93 atoms): 50 to 78 s each on one shared H100.", "checks of the proposed structures with the learned potential PET-MAD and D3(BJ), 2 runs (93 atoms): 20 to 197 s each on 8 vCPUs (AMD EPYC).", "r²SCAN+rVV10 relaxation in our DFT code, with the learned potential PET-MAD choosing the steps (64 atoms): 88 s on 16 vCPUs (AMD EPYC).", "r²SCAN+rVV10 single point in our DFT code, with a search for lower electronic states (64 atoms): 462 s on 16 vCPUs (AMD EPYC).", "r²SCAN+rVV10 relaxation of a molecule in our DFT code, with the learned potential PET-MAD choosing the steps, 2 runs (29 atoms): 71 to 670 s each on 16 vCPUs (AMD EPYC).", "r²SCAN+rVV10 single point of a molecule in our DFT code, with a search for lower electronic states, 2 runs (29 atoms): 47 to 89 s each on 16 vCPUs (AMD EPYC).", "r²SCAN+rVV10 search for saddles and their ends in our DFT code, with the learned potential PET-MAD choosing the steps (93 atoms): 27,295 s on 32 vCPUs (AMD EPYC).", "r²SCAN+rVV10 single point in our DFT code, with a search for lower electronic states, 13 runs (64 to 93 atoms): 255 to 1,199 s each on 32 vCPUs (AMD EPYC, Intel Xeon).", "r²SCAN+rVV10 relaxation in our DFT code, with the learned potential PET-MAD choosing the steps, 8 runs (93 atoms): 356 to 1,699 s each on 32 vCPUs (AMD EPYC, Intel Xeon).", "search for the lowest product with the learned potential PET-MAD and D3(BJ) (93 atoms): 375 s on 16 vCPUs (AMD EPYC).", "rev-vdW-DF2 single point in our DFT code, with a search for lower electronic states, 2 runs (64 to 93 atoms): 321 to 1,185 s each on 16 vCPUs (AMD EPYC, Intel Xeon).", "RPBE single point in our DFT code, with a search for lower electronic states, 2 runs (64 to 93 atoms): 256 to 459 s each on 16 vCPUs (AMD EPYC, Intel Xeon).", "rev-vdW-DF2 single point of a molecule in our DFT code, with a search for lower electronic states (29 atoms): 40 s on 16 vCPUs (AMD EPYC).", "RPBE single point of a molecule in our DFT code, with a search for lower electronic states (29 atoms): 27 s on 16 vCPUs (AMD EPYC).", "rev-vdW-DF2 single points on 4 structures in our DFT code, with a search for lower electronic states (93 atoms): 2,117 s on 16 vCPUs (AMD EPYC).", "RPBE single points on 4 structures in our DFT code, with a search for lower electronic states (93 atoms): 2,071 s on 16 vCPUs (AMD EPYC).", "r²SCAN+rVV10 single points on 4 structures in our DFT code, with a search for lower electronic states (93 atoms): 2,696 s on 32 vCPUs (AMD EPYC).", "r²SCAN+rVV10 force constants by finite differences in our DFT code, 6 runs (29 to 93 atoms): 177 to 3,655 s each on 16 vCPUs (AMD EPYC, Intel Xeon)."]}